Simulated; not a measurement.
{"formula": "Hf2Pt2InSb", "space_group": "I-42d", "property": "relaxed structure and formation energy", "method": {"name": "r²SCAN", "program": "dft", "known_error": "On alloys and other crystals with few anions or none in our tests, it missed measured formation enthalpies by 0.05 eV per atom and volumes by 1.5% on average. Its competing phases and elements may have used any of our builds. Put on one zero, their energies agreed within 0.13 meV per atom in nine of ten, but about one magnetic run in fifty ended in another state."}, "notes": ["A learned potential took the relaxation's first steps, and DFT finished it. No distortion of lower symmetry was looked for, except any that an order of spins or orbitals brings, so the crystal may be unstable against one.", "The values with spin–orbit coupling rest on a further run, with no atom moved. All the others leave it out.", "The hull is built from a list of measured and predicted phases of these elements, in the same method. Most of those were relaxed by a learned potential and then loosely by DFT, which in a few left the potential's cell as it was.", "In our tests the cohesive energies of 22 transition metals missed by 0.4 eV per atom on average, and a compound carries its elements' errors in proportion.", "Our list of phases has no other structure of this formula, so none was compared.", "In an intermetallic compound, boride, carbide or silicide of a transition metal, the gap in r²SCAN can be too wide as well as too narrow."], "structure": {"cell": {"a": 6.342, "c": 12.727}, "sites": [["Hf", "8c", 0, 0, 0.2451], ["Pt", "8d", 0.2553, 0.25, 0.125], ["In", "4a", 0, 0, 0], ["Sb", "4b", 0, 0, 0.5]], "relaxed_in": "r²SCAN", "before_relaxation": {"source": "a calculated one from the Open Quantum Materials Database", "space_group": "I-42d", "cell": {"a": 6.363, "c": 12.761}, "sites": [["Hf", "8c", 0, 0, 0.2452], ["Pt", "8d", 0.2561, 0.25, 0.125], ["In", "4a", 0, 0, 0], ["Sb", "4b", 0, 0, 0.5]]}}, "values": {"formation_energy_eV_per_atom": -1.038, "energy_above_hull_meV_per_atom": 0, "cohesive_energy_eV_per_atom": 5.88, "band_gap_eV": 1.01, "gap_is_direct": true, "least_direct_gap_eV": 1.01, "density_g_per_cm3": 12.77, "volume_Å3_per_atom": 21.33, "magnetic_order": "none", "formation_energy_with_spin_orbit_eV_per_atom": -1.039, "band_gap_with_spin_orbit_eV": 0.92, "least_direct_gap_with_spin_orbit_eV": 0.92, "dimensions_of_bonding": 3, "is_polar": false, "nearest_neighbours_Å": {"Hf–Pt": 2.73, "Pt–Sb": 2.73, "Pt–In": 2.77}, "neighbours": {"Hf": "4 Pt (2 at 2.73 and 2 at 2.77 Å), 3 In (1 at 3.12 and 2 at 3.17 Å) and 3 Sb (2 at 3.17 and 1 at 3.24 Å)", "Pt": "2 Sb at 2.73 Å, 4 Hf (2 at 2.73 and 2 at 2.77 Å) and 2 In at 2.77 Å", "In": "4 Pt at 2.77 Å and 6 Hf (2 at 3.12 and 4 at 3.17 Å)", "Sb": "4 Pt at 2.73 Å and 6 Hf (4 at 3.17 and 2 at 3.24 Å)"}, "lowest_mixture_of_other_formulas": [{"formula": "Hf2Pt2In", "space_group": "P4_2/mnm", "share_of_atoms": 0.595, "formation_energy_eV_per_atom": -1.033, "structure_is_by_analogy": true}, {"formula": "Hf3Pt4Sb4", "space_group": "I-42m", "share_of_atoms": 0.262, "formation_energy_eV_per_atom": -0.962, "structure_is_from": "OQMD"}, {"formula": "InSb", "space_group": "F-43m", "share_of_atoms": 0.095, "formation_energy_eV_per_atom": -0.249, "structure_is_from": "the Materials Project"}, {"formula": "HfSb", "space_group": "Cmcm", "share_of_atoms": 0.048, "formation_energy_eV_per_atom": -0.624, "structure_is_from": "the Materials Project"}], "energy_above_that_mixture_meV_per_atom": -118}, "notes_on_the_results": {"notes": ["The formation energy is relative to hcp Hf, fcc Pt, tetragonal In and rhombohedral Sb.", "The relaxed crystal is itself among the listed phases, one from our own calculations.", "No moments survive from a start with parallel spins.", "The band gap is direct, at Γ."]}, "run_times": {"relaxation_and_ground_state": ["The learned potential PET-MAD, first guess at the structure, which DFT may not use (12 atoms): 10 s on 4 vCPUs (AMD EPYC).", "r²SCAN single point, 3 runs (12 atoms): from 9 s (3×3×3 k-mesh) to 22 s (147 k-points) on 4 vCPUs (AMD EPYC), summing to 51 s.", "r²SCAN relaxation (12 atoms, 36 k-points, 6 steps): 21 s on 4 vCPUs (AMD EPYC).", "r²SCAN single point with band energies, 2 runs (12 atoms, 36 k-points): 16 s (bands at 13 k-points) and 28 s (bands at 39 k-points) on 4 vCPUs (AMD EPYC).", "r²SCAN+SOC single point with band energies (12 atoms, 3×3×3 k-mesh, bands at 9 k-points): 18 s on 16 vCPUs (AMD EPYC).", "Together these used 13 vCPU-minutes."]}}